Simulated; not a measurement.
{"film": "amorphous In–Ga–Zn oxide (In:Ga:Zn = 3:1:1)", "defect": "one H in an oxygen vacancy", "method": "Plane-wave PAW DFT in VASP 6.6.1, with the potentials In_d, Ga_d_GW, Zn, O and H, at 450 eV, in a periodic amorphous cell of about 72 metal atoms, made self-consistent at the one k-point (¼, ¼, ¼). Each run begins with a rough one in PBEsol, which in a charged cell gives a BRMIX warning, as it starts from neutral atoms. Every run is a single point at a structure that r²SCAN relaxed in our DFT code, in a cell that a learned potential had quenched. A defect's structure is a minimum from a search about one site. It needn't be the lowest there, nor its charge the stable one. The cell has one defect for about 100 O, and a uniform background cancels any charge. Its O are matched to the perfect film's by the least movement, which also names any vacant site, and a distance from the defect is from the nearest of that site and its H. r²SCAN and LAK are meta-GGAs, and HSE06 is a screened hybrid. A shift is a core electron's binding energy, as XPS sees it, less its element's mean in the perfect cell. An initial-state shift has no hole, and is that of the depth of r²SCAN's 1s level, for the metals too. A shift with the hole comes from the cost in total energy of taking an electron from one atom's O 1s, In 3d, Ga 2p or Zn 2p shell and out of the cell, while the valence electrons relax, without spin, and the atoms and the other core electrons are held. That cost less the 1s level's depth is set against its mean over eight O, or two atoms of that metal, drawn at random from the perfect cell, and the difference is added to the initial-state shift. A defect's cell is aligned with the perfect one on the levels of the half of the atoms that lie furthest from the defect. The atoms described are any hydroxyl's O, the nearest metal to any H on metal and, where electrons are trapped, the nearby metal or pair of metals whose spheres gain most s electrons in r²SCAN. Beside an H, those must also match the metals that hold the electrons in our DFT code. If that leaves no O or no metal, the most changed one is added, which is that within 4 Å whose 1s level the defect moves most, up or down. In, Ga and Zn count as bonded to O within 2.65, 2.35 and 2.5 Å, and to H within 2.45, 2.2 and 2.25, and H to O within 1.3.", "film's_making": "The film is modelled by 8 cubic, periodic and stoichiometric cells of 168 atoms, with no surface and no hydrogen of their own. A learned potential cooled each from a melt, at 10 K/ps from 1,900 to 700 K, at no pressure. r²SCAN relaxed the cells to zero pressure, though a cube keeps a shear stress of about 1 GPa, and aged them: it put a vacancy (neutral, and +2) or a proton at each O, or a hydride beside each metal atom, relaxed, undid that and relaxed again, and kept any form that was over 0.04 eV lower with no O–O or metal–metal bond. A wider search can still find lower ones. A sputtered or ALD film isn't made so, and its structure may differ.", "known_errors": "An initial-state shift can have the wrong sign beside a defect: in our first 450 or so defects, r²SCAN's hole added 0.4 to 1.0 eV at a hydroxyl, and took 0.3 to 1.0 eV from a metal with trapped electrons, 0.2 ± 0.1 from a hydride's metal and 0.1 ± 0.2 from an O beside a vacancy. Beside a charged defect that was alone, with no free carriers, the shifts would be roughly 0.2 eV higher for each positive charge and lower for each negative one, which can be 100% of them, and that isn't added. The few drawn atoms leave the zero of the shifts with a hole unsure by about 0.04 eV, or 8% of a shift of 0.5 eV. In five defects' cells, a cutoff of 600 eV or four k-points moved r²SCAN's shifts by at most 0.01 eV, or 2% of their mean size. Between gases, such shifts were within about 5% of those of PySCF with all electrons, though each metal had only two or three gases. No larger cell was tried, and no second code has repeated a film.", "lab_check": "Against hydroxyls' measured O 1s shifts in eight crystalline hydroxides and oxyhydroxides, r²SCAN's were 14% (0.16 eV) off on average, mostly too small, which passes our bar of 25%. LAK's and HSE06's were 12% off. In amorphous InGaZnO₄, ZnGa₂O₄ and ZnAl₂O₄, seven separations of O 1s from a metal's line, less the same in that metal's own oxide, were 92% (0.23 eV) off in r²SCAN, which misses that bar, though the sources themselves scatter by 0.1 to 0.3 eV. The shifts of metal–metal bonds in GaSe and InSe had the right sign and were 33% too small, but are too few for a test. No shift at a vacancy or a hydride was checked.", "series": "XPS shifts: single H atoms in oxygen vacancies in amorphous In–Ga–Zn oxide (In:Ga:Zn = 3:1:1)", "cell": {"name": "cell 5, site 99", "atoms_with_no_defect": "In42 Ga14 Zn14 O98", "side_Å": 13.07, "film's_density_g/cm³": 6.27}, "charge": "−1", "hydrogen_is": "H on metal", "metals_about_the_vacant_site_in_the_perfect_film": "In3Zn", "atoms_within_4_Å_of_the_defect_or_described_below,_by_their_numbers_in_this_cell,_xyz_in_Å": "the vacant site: 0.04 0.12 0.54; H 167: 0.00 0.00 0.00; In 40: -0.13 -1.52 -1.06; O 120: 0.76 0.64 2.29; In 16: 1.98 0.47 0.53; Zn 61: -0.01 -1.41 2.12; In 34: -0.72 2.00 1.55; O 166: 2.08 -0.49 -1.32; O 139: 0.60 -2.49 0.68; O 111: -2.24 -1.44 -0.51; O 112: -1.86 1.31 -1.69; Ga 44: -2.80 0.32 -0.43; Ga 53: -0.82 2.67 -0.96; O 89: -2.72 1.09 1.18; O 136: -1.66 -0.95 2.97; O 147: -0.06 -0.70 -3.07; O 163: 0.72 2.40 -1.93; In 14: 1.62 0.77 -3.06; O 122: 3.32 -0.19 2.00; O 143: 3.00 2.26 0.43; O 81: 0.78 -1.67 3.94; In 9: 2.07 0.06 3.92; O 86: -0.10 -3.23 -2.28", "about_this_form": ["In r²SCAN this form's highest filled level lies over the conduction edge or within 0.3 eV of it, so in a larger cell the band may take its electrons.", "Its H is bonded as at charge +1, and metals nearby trap the two further electrons. Except in Ga-rich films with no In, such forms nearly always lie over their site's form at +1 in HSE06, even with the Fermi level at the conduction edge.", "The film doesn't go back once this defect is undone, so its changes include a lasting rearrangement."], "atoms": [{"line": "O 1s of atom 120", "is": "the most changed O within 4 Å", "neighbours_(and_how_many_O_each_metal_has)": "In at 2.14 Å (4 O), In at 2.14 Å (4 O), In at 2.17 Å (6 O), Zn at 2.19 Å (4 O)", "from_the_defect_Å": 1.96, "in_the_perfect_film": "In at 2.08 Å (5 O), In at 2.12 Å (6 O), In at 2.26 Å (5 O)", "moved_from_there_Å": 1.01, "initial-state_shift_in_r²SCAN_eV": 0.08, "of_which_the_change_from_the_perfect_film_eV": 0.65, "shift_with_the_hole_eV": {"r²SCAN": -0.31, "LAK": -0.34, "HSE06": -0.35}}, {"line": "In 3d of atom 40", "is": "the nearest metal to an H on metal", "neighbours": "O at 2.11, 2.12, 2.18, 2.19 and 2.45 Å; H at 1.85 Å; nearest metal Zn at 3.18 Å", "from_the_defect_Å": 1.85, "in_the_perfect_film": "O at 2.09, 2.16, 2.18, 2.18, 2.24 and 2.36 Å; nearest metal Zn at 3.00 Å", "moved_from_there_Å": 0.15, "initial-state_shift_in_r²SCAN_eV": -0.09, "of_which_the_change_from_the_perfect_film_eV": 0.02, "shift_with_the_hole_eV": {"r²SCAN": -0.23, "LAK": -0.26, "HSE06": -0.27}}, {"line": "In 3d of atom 34", "is": "a metal with a share of the trapped electrons", "neighbours": "O at 2.14, 2.18, 2.22 and 2.23 Å; nearest metal Ga at 2.60 Å", "from_the_defect_Å": 2.26, "in_the_perfect_film": "O at 2.08, 2.11, 2.15, 2.18 and 2.22 Å; nearest metal In at 3.14 Å", "moved_from_there_Å": 0.31, "s_electrons_gained_in_r²SCAN": 0.14, "initial-state_shift_in_r²SCAN_eV": -0.05, "of_which_the_change_from_the_perfect_film_eV": -0.27, "shift_with_the_hole_eV": {"r²SCAN": -0.66, "LAK": -0.7, "HSE06": -0.76}}, {"line": "Ga 2p of atom 53", "is": "a metal with a share of the trapped electrons", "neighbours": "O at 1.84, 1.87 and 1.88 Å; nearest metal In at 2.60 Å", "from_the_defect_Å": 2.95, "in_the_perfect_film": "O at 1.88, 1.91, 1.98, 1.98 and 2.16 Å; nearest metal In at 3.03 Å", "moved_from_there_Å": 1.42, "s_electrons_gained_in_r²SCAN": 0.14, "initial-state_shift_in_r²SCAN_eV": -0.18, "of_which_the_change_from_the_perfect_film_eV": -0.34, "shift_with_the_hole_eV": {"r²SCAN": -0.83, "LAK": -0.96, "HSE06": -0.9}}], "other_atoms_within_4_Å": {"columns": "the atom (and its neighbours), its distance from the defect in Å, its initial-state shift in r²SCAN, and the change in that from the perfect film, in eV", "rows": ["In 16 (4 O and 1 H, was 5 O) 1.97 0.17 0.44", "Zn 61 (4 O) 2.20 -0.03 0.15", "O 166 (In3Zn) 2.51 0.05 -0.10", "O 139 (InZn2) 2.65 -0.12 0.21", "O 111 (In2Ga) 2.71 -0.06 -0.03", "O 112 (InGa2) 2.83 0.01 0.31", "Ga 44 (4 O) 2.85 -0.32 -0.02", "O 89 (In2Ga) 2.99 -0.48 -0.35", "O 136 (In3Zn) 3.15 -0.47 -0.14", "O 147 (In4) 3.15 0.27 -0.02", "O 163 (In2Ga) 3.16 -0.28 0.02", "In 14 (6 O) 3.54 0.12 -0.26", "O 122 (In3) 3.61 -0.04 0.18", "O 143 (In2Zn) 3.66 -0.13 -0.19", "O 81 (In3Zn) 3.91 -0.32 -0.11", "In 9 (6 O) 3.94 0.17 0.34", "O 86 (In2Ga) 3.96 0.07 0.11"]}, "initial-state_shifts_in_r²SCAN_of_the_cell's_97_O": {"mean_change_from_the_perfect_film_of_the_13_within_4_Å_eV": 0.04, "greatest_eV": {"here": 0.79, "at_the_same_sites_in_the_perfect_film": 0.72}, "number_over_+0.8_eV": {"here": 0, "at_the_same_sites_in_the_perfect_film": 0}}, "rough_addition_to_the_shifts_beside_the_defect_if_it_were_alone,_with_no_background_or_free_carriers,_as_a_point_charge_in_the_film's_calculated_static_permittivity_eV": -0.19, "mean_seconds_for_one_hole_on_16_vCPUs,_with_the_last_two_starting_from_r²SCAN's_orbitals": {"the start in PBEsol": 194, "r²SCAN": 344, "LAK": 475, "HSE06": 2273}, "run_times": ["r²SCAN ground state, with core levels and field gradients, in VASP, 2 runs (168 atoms): 501 to 1,169 s each on 16 vCPUs (AMD EPYC).", "single points with a core hole in r²SCAN, then LAK, then HSE06, in VASP, 4 runs (168 atoms): 3,079 to 3,581 s each on 16 vCPUs (AMD EPYC, Intel Xeon).", "LAK ground state, with core levels and field gradients, in VASP (168 atoms): 974 s on 16 vCPUs (AMD EPYC).", "HSE06 ground state, with core levels and field gradients, in VASP (168 atoms): 4,260 s on 16 vCPUs (AMD EPYC)."]}